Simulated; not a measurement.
{"material": "amorphous SnTiO₄ on GaN", "family": "amorphous insulators on GaN and silicon carbide", "design": {"channel": "GaN", "host": "Ti", "guest": "Sn", "share": 0.5, "nitrogen": 0}, "what": "band alignment of amorphous SnTiO₄ on GaN(0001)", "method": "The line-up is the mean of 10 stacks in r²SCAN, and the insulator's edges are the median of 6 vibrating cells in dielectric-dependent PBE0. All were quenched with the learned potential PET-MAD. The channel's edges are HSE06's, with spin–orbit coupling. The code is our DFT code, but for the channel's lattice and spin–orbit shift and the permittivity, which are VASP's. The interfaces are abrupt, with no interlayer. A stack has a gap if r²SCAN gives it over 0.3 eV at its one k-point. The others are averaged in, and the barriers are unsound if they are the majority. The optical permittivity is from r²SCAN in VASP.", "check_against_measurements": {"summary": "Barriers for holes were compared with 18 photoemission values from three groups, mostly of simple oxides on GaN. A change of insulator within one group's values was 0.63 eV off, against 1.03 eV for predicting no change, but among the metal oxides alone it was hardly better than predicting no change. Barriers for electrons failed the same check (1.6 eV off, no better than no change), and oxynitrides, the interface's own dipole and the other properties are unchecked.", "properties": {"barrier for holes": {"bar": "missed, with an error in a change of 0.63 eV, where 0.5 was allowed and predicting no change gives 1.03", "least_change_taken_as_resolved": "0.65 eV"}}, "failed": {"barrier for electrons": "an error in a change of 1.63 eV, against a bar of 0.50 and 1.60 for predicting no change"}}, "known_limit": "Against 12 measured cases on GaN and SiC, ten of this method's conduction edges were within about 0.8 eV, as often high as low. MgO's was about 3 eV too low, and that of an oxide of Al and Ti 1.5 eV too high. So a change in the barrier for electrons between insulators was no better than predicting none.", "caveats": ["By our own rule, a cell is partly crystallised if its cations' strongest Bragg peak is over half a perfect crystal's. Glassy ones have 0.15 to 0.4 of it, and some lie between.", "The hybrid's gaps of these glasses can miss those of real films by about 2 eV either way. Silica's is 9.9 eV against a measured 8.9 (Afanas'ev and Stesmans, 2000), and MgO's barriers on GaN are 2.3 eV for holes and 0.1 for electrons, against a measured 1.2 and 2.8 (Supardan and colleagues, 2019)."], "against_photoemission": "This very pair wasn't compared. In the check's TiO₂ on GaN, the insulator's conduction edge over the channel's valence edge is 0.53 eV above one group's measured value, and the barrier for holes is 0.34 eV above one group's measured value. This design may miss by another amount.", "percent_of_stacks_with_a_gap": 100.0, "channel_gap_ev": 3.154, "values": {"electron_barrier_ev": 0.172, "hole_barrier_ev": 1.157, "insulator_gap_ev": 4.483, "density_g_cm3": 4.488, "optical_permittivity": 4.007}, "standard_errors_of_sampling": {"electron_barrier_ev": 0.097, "hole_barrier_ev": 0.106, "insulator_gap_ev": 0.106, "density_g_cm3": 0.049, "optical_permittivity": 0.075}, "partly_crystallised_but_counted_with_the_rest": {"stacks": "0 of 10", "cells_of_the_glass": "0 of 6"}, "definitions": "The barrier for holes is the channel's valence edge less the insulator's, and that for electrons is the insulator's conduction edge less the channel's. By our own rule, the glass's valence edge passes over one filled level for every 20 anions, which in oxides usually puts it 0.2 to 0.7 eV under the highest, and with nitrogen can put it further. Its conduction edge passes over up to as many empty levels that are spread over fewer than ten atoms.", "run_times": ["r²SCAN and HSE06 on the channel's crystal in our DFT code (4 atoms): 11 s on 16 vCPUs (Intel Xeon).", "melt, quench and vibrations of the glass with PET-MAD, 6 runs (108 atoms): 1,410 to 3,450 s each on 4 vCPUs (AMD EPYC).", "r²SCAN relaxation of the glass in our DFT code, 6 runs (108 atoms): 297 to 1,171 s each on 16 vCPUs (Intel Xeon).", "levels of the glass in our DFT code, once with HSE06 and twice with dielectric-dependent PBE0, 6 runs (108 atoms): 498 to 1,029 s each on 16 vCPUs (Intel Xeon).", "melt and quench of the insulator on the channel with PET-MAD, 10 runs (291 atoms): 561 to 1,327 s each on 16 vCPUs (AMD EPYC, Intel Xeon).", "r²SCAN relaxation of the stack in our DFT code, 10 runs (381 atoms): 349 to 1,211 s each on 16 vCPUs (Intel Xeon)."]}